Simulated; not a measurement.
{"formula": "RuIn3", "space_group": "P4_2/mnm", "property": "relaxed structure and ground state", "method": {"name": "B3LYP", "program": "dft", "in_general": "The crystal is relaxed with density functional theory in a plane-wave PAW code, using B3LYP, a hybrid functional that was fitted to molecules, with a fifth of exact exchange, with spin. DFT starts from a learned potential's guess (PET-MAD or PET-OMat) where that lies near the starting structure, and from the starting structure too where the guess goes far. A few collinear magnetic orders are tried wherever a moment survives, and the relaxation keeps the starting symmetry unless such an order lowers it. All this is at 0 K, for perfectly ordered crystals, without zero-point energy, spin–orbit coupling, a Hubbard U or long-range dispersion forces. Here r²SCAN relaxes each crystal first and searches its magnetic orders. B3LYP then relaxes it again on a coarser k-mesh, and its energy is corrected to the usual mesh by the change that r²SCAN shows between the two. In HSE06, where we tested it, that leaves an error of about 2 meV per atom in an insulator, and up to 20 in a metal. Where both functionals give a crystal no moments and a gap of over 0.15 eV, and r²SCAN shows that the coarser mesh displaces its structure, that is corrected in the same way."}, "structure": {"cell": {"a": 7.111, "c": 7.442}, "sites": [["Ru", "4f", 0.1583, 0.1583, 0], ["In", "4c", 0, 0.5, 0], ["In", "8j", 0.3458, 0.3458, 0.2641]], "relaxed_in": "B3LYP", "starting_structure": "a calculated one from the Materials Project", "before_relaxation": {"space_group": "P4_2/mnm", "cell": {"a": 7.029, "c": 7.314}, "sites": [["Ru", "4f", 0.1559, 0.1559, 0], ["In", "4c", 0, 0.5, 0], ["In", "8j", 0.3447, 0.3447, 0.2635]]}}, "values": {"volume_Å3_per_atom": 23.52, "density_g_per_cm3": 7.86, "formation_energy_eV_per_atom": -0.295, "band_gap_eV": 1.02, "least_direct_gap_eV": 1.33, "magnetic_order": "none"}, "notes_on_the_results": {"notes": ["Relaxed RuIn₃: space group P4_2/mnm, 16 atoms in the primitive cell, 23.52 Å³ per atom, 7.86 g/cm³", "Neighbours: Ru has 8 In (2 at 2.68, 2 at 2.72 and 4 at 2.83 Å) and 1 Ru at 3.18 Å. In1 has 2 Ru at 2.68 Å (180° apart) and 8 In (4 at 3.21 and 4 at 3.33 Å). In2 has 3 Ru (1 at 2.72 and 2 at 2.83 Å) and 6 In at 3.10 to 3.51 Å.", "Formation energy: −0.295 eV per atom, from hcp Ru (space group P6_3/mmc) and tetragonal In (space group I4/mmm).", "Magnetism: no moments. No lower state with moments came from a search in r²SCAN, or from a start with high spins in B3LYP.", "r²SCAN had relaxed the crystal to 22.50 Å³ per atom.", "Band gap (B3LYP): 1.02 eV, indirect, from a point near k = (0.44, 0.41, 0.5) to a point near k = (0, 0, 0.37). The least direct gap is 1.33 eV, at a point near k = (0.44, 0.41, 0.5). On this structure r²SCAN's gap is 0.46 eV, and its least direct gap is 0.75 eV. Here k is in the reciprocal axes of the conventional cell."]}, "run_times": {"this_calculation": ["r²SCAN single point, 5 runs (16 atoms): from 5 s (3×3×3 k-mesh) to 16 s (36 k-points, spin-polarised) on 4 vCPUs (AMD EPYC), summing to 63 s.", "r²SCAN relaxation (16 atoms, 48 k-points, 4 steps): 18 s on 4 vCPUs (AMD EPYC).", "B3LYP single point, 3 runs (16 atoms): from 25 s (54 k-points) to 70 s (3×3×3 k-mesh, spin-polarised) on 16 vCPUs, summing to 2.2 min.", "B3LYP single point (16 atoms, 3×3×3 k-mesh, spin-polarised): 2.6 min on 16 vCPUs (AMD EPYC).", "B3LYP relaxation (16 atoms, 3×3×3 k-mesh, 5 steps): 81 s on 16 vCPUs (AMD EPYC).", "r²SCAN single point with band energies, 2 runs (16 atoms, 54 k-points): 7 s (bands at 42 k-points) and 17 s (bands at 44 k-points) on 16 vCPUs.", "r²SCAN single point with band energies, 2 runs (16 atoms, 54 k-points): 10 s (bands at 13 k-points) and 12 s (bands at 28 k-points) on 4 vCPUs (AMD EPYC).", "B3LYP single point with band energies (16 atoms, 54 k-points, bands at 8 k-points): 73 s on 16 vCPUs (AMD EPYC).", "Together these used 2.2 vCPU-hours."]}}